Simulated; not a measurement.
{"formula": "Ba2Sn", "space_group": "Pnma", "property": "shifts of the vibrations at Γ with pressure", "method": {"name": "harmonic modes at Γ, from force constants by perturbation theory in r²SCAN, in cells with 1% less and more volume, with the shape and atoms relaxed", "program": "The DFT code, with our own scripts for the modes and their slopes", "known_error": "In our tests on 14 insulators without moments, half of 62 measured slopes, all under 10 cm⁻¹ per GPa, were met within 0.4, and nine in ten within 1.1."}, "notes": ["A Grüneisen parameter is −d ln ν/d ln V, and a slope is that times the frequency over the bulk modulus, both at zero pressure and 0 K.", "Under 50 cm⁻¹ neither a Grüneisen parameter nor a slope counts as a value, since a small error in the forces can change them much.", "In our tests, two codes' Grüneisen parameters differed by up to 0.15 for lines above 170 cm⁻¹, and mostly by up to 0.4 for those from 90 to 150, and none under 90 was compared. For a line near 90 cm⁻¹ that pressure softens fast, they were −5.9 and −4.4.", "Polar modes are taken at their transverse frequencies.", "The values leave out spin–orbit coupling."], "caution": "The crystal's structure or ground state is in some doubt; see the notes after the results.", "structure": {"cell": {"a": 8.816, "b": 5.672, "c": 10.656}, "sites": [["Ba", "4c", 0.0202, 0.25, 0.178], ["Ba", "4c", 0.1533, 0.25, 0.5795], ["Sn", "4c", 0.2491, 0.25, 0.8975]], "relaxed_in": "r²SCAN", "starting_structure": "a calculated one from the Materials Project"}, "values": {"highest_mode_slope_cm-1_per_GPa": 8.2, "highest_mode_gruneisen_parameter": 1.6, "least_gruneisen_parameter_of_modes_from_50_cm-1": 0.1, "modes": [{"frequency_cm-1": 34, "symmetry": "Au", "allowed_in": "neither Raman nor infrared", "gruneisen_parameter": null, "slope_cm-1_per_GPa": null, "kinetic_energy_and_motion": "Ba 68%, Sn 32%"}, {"frequency_cm-1": 41, "symmetry": "Ag", "allowed_in": "Raman", "gruneisen_parameter": null, "slope_cm-1_per_GPa": null, "kinetic_energy_and_motion": "Ba 73%, Sn 27%"}, {"frequency_cm-1": 42, "symmetry": "B1u", "allowed_in": "infrared", "gruneisen_parameter": null, "slope_cm-1_per_GPa": null, "kinetic_energy_and_motion": "Ba 77%, Sn 23%"}, {"frequency_cm-1": 43, "symmetry": "B3u", "allowed_in": "infrared", "gruneisen_parameter": null, "slope_cm-1_per_GPa": null, "kinetic_energy_and_motion": "Ba 88%"}, {"frequency_cm-1": 46, "symmetry": "B1g", "allowed_in": "Raman", "gruneisen_parameter": null, "slope_cm-1_per_GPa": null, "kinetic_energy_and_motion": "Ba 81%, Sn 19%"}, {"frequency_cm-1": 48, "symmetry": "B3g", "allowed_in": "Raman", "gruneisen_parameter": null, "slope_cm-1_per_GPa": null, "kinetic_energy_and_motion": "Ba 67%, Sn 33%"}, {"frequency_cm-1": 50, "symmetry": "Ag", "allowed_in": "Raman", "gruneisen_parameter": null, "slope_cm-1_per_GPa": null, "kinetic_energy_and_motion": "Ba 96%"}, {"frequency_cm-1": 56, "symmetry": "B2g", "allowed_in": "Raman", "gruneisen_parameter": 1.4, "slope_cm-1_per_GPa": 3.9, "kinetic_energy_and_motion": "Ba 95%"}, {"frequency_cm-1": 59, "symmetry": "Au", "allowed_in": "neither Raman nor infrared", "gruneisen_parameter": 1.4, "slope_cm-1_per_GPa": 3.9, "kinetic_energy_and_motion": "Ba 82%, Sn 18%"}, {"frequency_cm-1": 60, "symmetry": "Ag", "allowed_in": "Raman", "gruneisen_parameter": 0.8, "slope_cm-1_per_GPa": 2.3, "kinetic_energy_and_motion": "Ba 78%, Sn 22%"}, {"frequency_cm-1": 62, "symmetry": "B3g", "allowed_in": "Raman", "gruneisen_parameter": 1.3, "slope_cm-1_per_GPa": 4.0, "kinetic_energy_and_motion": "Ba 78%, Sn 22%"}, {"frequency_cm-1": 64, "symmetry": "B2u", "allowed_in": "infrared", "gruneisen_parameter": 2.1, "slope_cm-1_per_GPa": 6.4, "kinetic_energy_and_motion": "Ba 73%, Sn 27%"}, {"frequency_cm-1": 64, "symmetry": "B1g", "allowed_in": "Raman", "gruneisen_parameter": 0.1, "slope_cm-1_per_GPa": 0.5, "kinetic_energy_and_motion": "Ba 50%, Sn 50%"}, {"frequency_cm-1": 65, "symmetry": "B3u", "allowed_in": "infrared", "gruneisen_parameter": 1.0, "slope_cm-1_per_GPa": 3.0, "kinetic_energy_and_motion": "Ba 88%"}, {"frequency_cm-1": 66, "symmetry": "B2g", "allowed_in": "Raman", "gruneisen_parameter": 0.1, "slope_cm-1_per_GPa": 0.1, "kinetic_energy_and_motion": "Ba 89%"}, {"frequency_cm-1": 70, "symmetry": "B1u", "allowed_in": "infrared", "gruneisen_parameter": 0.8, "slope_cm-1_per_GPa": 2.8, "kinetic_energy_and_motion": "Ba 64%, Sn 36%"}, {"frequency_cm-1": 71, "symmetry": "B2g", "allowed_in": "Raman", "gruneisen_parameter": 1.0, "slope_cm-1_per_GPa": 3.3, "kinetic_energy_and_motion": "Ba 83%, Sn 17%"}, {"frequency_cm-1": 71, "symmetry": "Ag", "allowed_in": "Raman", "gruneisen_parameter": 0.3, "slope_cm-1_per_GPa": 1.1, "kinetic_energy_and_motion": "Sn 66%, Ba 34%"}, {"frequency_cm-1": 82, "symmetry": "B3u", "allowed_in": "infrared", "gruneisen_parameter": 0.7, "slope_cm-1_per_GPa": 2.7, "kinetic_energy_and_motion": "Ba 55%, Sn 45%"}, {"frequency_cm-1": 85, "symmetry": "B1u", "allowed_in": "infrared", "gruneisen_parameter": 0.9, "slope_cm-1_per_GPa": 3.5, "kinetic_energy_and_motion": "Ba 54%, Sn 46%"}, {"frequency_cm-1": 86, "symmetry": "B2g", "allowed_in": "Raman", "gruneisen_parameter": 1.0, "slope_cm-1_per_GPa": 4.1, "kinetic_energy_and_motion": "Ba 59%, Sn 41%"}, {"frequency_cm-1": 90, "symmetry": "B3u", "allowed_in": "infrared", "gruneisen_parameter": 1.1, "slope_cm-1_per_GPa": 4.8, "kinetic_energy_and_motion": "Ba 80%, Sn 20%"}, {"frequency_cm-1": 90, "symmetry": "B1u", "allowed_in": "infrared", "gruneisen_parameter": 0.8, "slope_cm-1_per_GPa": 3.6, "kinetic_energy_and_motion": "Ba 88%"}, {"frequency_cm-1": 91, "symmetry": "Ag", "allowed_in": "Raman", "gruneisen_parameter": 1.1, "slope_cm-1_per_GPa": 4.7, "kinetic_energy_and_motion": "Ba 75%, Sn 25%"}, {"frequency_cm-1": 94, "symmetry": "B2g", "allowed_in": "Raman", "gruneisen_parameter": 1.0, "slope_cm-1_per_GPa": 4.3, "kinetic_energy_and_motion": "Sn 65%, Ba 35%"}, {"frequency_cm-1": 98, "symmetry": "B2u", "allowed_in": "infrared", "gruneisen_parameter": 1.4, "slope_cm-1_per_GPa": 6.6, "kinetic_energy_and_motion": "Ba 57%, Sn 43%"}, {"frequency_cm-1": 100, "symmetry": "Au", "allowed_in": "neither Raman nor infrared", "gruneisen_parameter": 1.6, "slope_cm-1_per_GPa": 7.9, "kinetic_energy_and_motion": "Ba 50%, Sn 50%"}, {"frequency_cm-1": 102, "symmetry": "B3g", "allowed_in": "Raman", "gruneisen_parameter": 1.6, "slope_cm-1_per_GPa": 7.7, "kinetic_energy_and_motion": "Ba 55%, Sn 45%"}, {"frequency_cm-1": 106, "symmetry": "B1g", "allowed_in": "Raman", "gruneisen_parameter": 1.6, "slope_cm-1_per_GPa": 8.3, "kinetic_energy_and_motion": "Ba 68%, Sn 32%"}, {"frequency_cm-1": 107, "symmetry": "B3u", "allowed_in": "infrared", "gruneisen_parameter": 1.0, "slope_cm-1_per_GPa": 5.3, "kinetic_energy_and_motion": "Sn 82%, Ba 18%"}, {"frequency_cm-1": 108, "symmetry": "B1u", "allowed_in": "infrared", "gruneisen_parameter": 1.5, "slope_cm-1_per_GPa": 7.8, "kinetic_energy_and_motion": "Sn 53%, Ba 47%"}, {"frequency_cm-1": 109, "symmetry": "B2g", "allowed_in": "Raman", "gruneisen_parameter": 1.2, "slope_cm-1_per_GPa": 6.2, "kinetic_energy_and_motion": "Sn 62%, Ba 38%"}, {"frequency_cm-1": 110, "symmetry": "Ag", "allowed_in": "Raman", "gruneisen_parameter": 1.6, "slope_cm-1_per_GPa": 8.2, "kinetic_energy_and_motion": "Sn 57%, Ba 43%"}], "bulk_modulus_GPa": 21, "percent_change_of_axes_for_1_percent_of_volume": {"a": 0.55, "b": 0.23, "c": 0.22}}, "ground_state": {"method": "r²SCAN", "program": "dft", "energy_above_hull_meV_per_atom": 0, "magnetic_order": "none"}, "notes_on_the_results": {"notes": ["A separate calculation of its harmonic spectrum, by frozen waves, found no imaginary mode at its own wavevectors.", "The remaining notes are on the crystal's structure and ground state.", "In r²SCAN, a gap as narrow as this crystal's is often half the real one, or less."]}, "run_times": {"this_property": ["r²SCAN relaxation in a fixed cell, 6 runs (12 atoms, 90 k-points): from 8 s (1 step) to 19 s (3 steps) on 16 vCPUs, summing to 81 s.", "r²SCAN DFPT Γ-point phonons with their ground state, 4 runs (12 atoms): from 58 s (90 k-points) to 3.2 min (280 k-points) on 16 vCPUs (AMD EPYC), summing to 9.7 min.", "Together these used 2.9 vCPU-hours."]}}